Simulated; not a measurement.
{"formula": "Ca4AgAuN2", "space_group": "Amm2", "property": "relaxed structure and formation energy", "method": {"name": "r²SCAN", "program": "dft", "known_error": "On compounds other than oxides and halides in our tests, it missed measured formation enthalpies by 0.06 eV per atom and volumes by 1.6% on average. Its competing phases and elements may have used any of our builds. Put on one zero, their energies agreed within 0.13 meV per atom in nine of ten, but about one magnetic run in fifty ended in another state."}, "notes": ["A learned potential took the relaxation's first steps, and DFT finished it. No distortion of lower symmetry was looked for, except any that an order of spins or orbitals brings, so the crystal may be unstable against one.", "The values with spin–orbit coupling rest on a further run, with no atom moved. All the others leave it out.", "The hull is built from a list of measured and predicted phases of these elements, in the same method. Most of those were relaxed by a learned potential and then loosely by DFT, which in a few left the potential's cell as it was.", "In our tests the cohesive energies of 22 transition metals missed by 0.4 eV per atom on average, and a compound carries its elements' errors in proportion.", "A label such as Ca1 counts that element's sites, in the structure's order.", "The formation energy is relative to fcc Ca, fcc Ag, fcc Au and N₂ molecules.", "Our list of phases has no other structure of this formula, so none was compared."], "caution": "Some of these results are doubtful; see the notes after them.", "values": {"formation_energy_eV_per_atom": -0.82, "energy_above_hull_meV_per_atom": 0, "cohesive_energy_eV_per_atom": 3.85, "band_gap_eV": 0.0, "states_at_fermi_level_per_eV_per_atom": 0.05, "unenhanced_sommerfeld_coefficient_mJ_per_K2_per_mol_of_atoms": 0.11, "density_g_per_cm3": 5.15, "volume_Å3_per_atom": 19.88, "magnetic_order": "none", "formation_energy_with_spin_orbit_eV_per_atom": -0.814, "band_gap_with_spin_orbit_eV": 0.0, "states_at_fermi_level_with_spin_orbit_per_eV_per_atom": 0.04, "dimensions_of_bonding": 3, "is_polar": true, "nearest_neighbours_Å": {"Ca–N": 2.38, "Ag–Au": 2.84}, "neighbours": {"Ca1": "4 N (2 at 2.41 and 2 at 2.50 Å), 5 Ca (1 at 3.24 and 4 at 3.27 Å) and 1 Ag at 3.24 Å", "Ca2": "2 N at 2.39 Å (96° apart), 2 Ag at 3.18 Å, 1 Ca at 3.24 Å and 4 Au at 3.27 Å", "Ca3": "2 N at 2.38 Å (96° apart), 2 Au at 3.18 Å, 1 Ca at 3.25 Å and 4 Ag at 3.27 Å", "Ca4": "4 N (2 at 2.42 and 2 at 2.49 Å), 5 Ca (1 at 3.25 and 4 at 3.27 Å) and 1 Au at 3.25 Å", "Ag": "2 Au at 2.84 Å (120° apart), 7 Ca (2 at 3.18, 1 at 3.24 and 4 at 3.27 Å) and 2 Ag at 3.54 Å", "Au": "2 Ag at 2.84 Å (120° apart), 7 Ca (2 at 3.18, 1 at 3.25 and 4 at 3.27 Å) and 2 Au at 3.54 Å", "N1 and N2": "6 Ca at 2.38 to 2.50 Å [NCa₆ octahedron, angles 83 to 97°]"}, "lowest_mixture_of_other_formulas": [{"formula": "Ca3N2", "space_group": "Ia-3", "share_of_atoms": 0.43, "formation_energy_eV_per_atom": -0.953, "structure_is_from": "the Materials Project"}, {"formula": "Ca2AuN", "space_group": "Cmcm", "share_of_atoms": 0.281, "formation_energy_eV_per_atom": -0.92, "structure_is_from": "the Materials Project"}, {"formula": "Ca6Ag16N", "space_group": "Im-3m", "share_of_atoms": 0.18, "formation_energy_eV_per_atom": -0.31, "structure_is_from": "the Materials Project"}, {"formula": "CaAu", "space_group": "P2_1/m", "share_of_atoms": 0.109, "formation_energy_eV_per_atom": -0.853, "structure_is_by_analogy": true}], "energy_above_that_mixture_meV_per_atom": -3}, "structure": {"cell": {"a": 4.917, "b": 3.543, "c": 18.259}, "sites": [["Ca", "2a", 0, 0, 0], ["Ca", "2a", 0, 0, 0.1775], ["Ca", "2b", 0.5, 0, 0.3891], ["Ca", "2b", 0.5, 0, 0.5669], ["Ag", "2a", 0, 0, 0.8223], ["Au", "2b", 0.5, 0, 0.7447], ["N", "2a", 0, 0, 0.5897], ["N", "2b", 0.5, 0, 0.9764]], "relaxed_in": "r²SCAN", "before_relaxation": {"source": "a calculated one from the Open Quantum Materials Database", "space_group": "Amm2", "cell": {"a": 4.942, "b": 3.54, "c": 18.372}, "sites": [["Ca", "2a", 0, 0, 0], ["Ca", "2a", 0, 0, 0.1772], ["Ca", "2b", 0.5, 0, 0.3898], ["Ca", "2b", 0.5, 0, 0.5672], ["Ag", "2a", 0, 0, 0.8232], ["Au", "2b", 0.5, 0, 0.7436], ["N", "2a", 0, 0, 0.5895], ["N", "2b", 0.5, 0, 0.977]]}}, "notes_on_the_results": {"notes": ["The states at the Fermi level are averaged over about 0.1 eV. Its bands overlap so little that this average may be what gives it most of them, so they and the Sommerfeld coefficient are only rough.", "Through their 4 N, Ca1 and Ca4 each share edges with 5 Ca, and corners with 10 Ca (Ca–N–Ca 94 to 179°). Through their 2 N, Ca2 and Ca3 each share an edge with 1 Ca, and corners with 8 Ca (Ca–N–Ca 96 to 179°). That count leaves out Ag and Au.", "No moments survive from a start with parallel spins.", "It has no gap, as the valence and conduction bands overlap, by at least 0.04 eV.", "With spin–orbit coupling it has no gap, as the valence and conduction bands overlap by at least 0.04 eV. Without it there is none, as they overlap by at least 0.04 eV. The two overlaps come from different k-points, so a change in them needn't all be the coupling's.", "Its bands, in r²SCAN, touch or overlap only slightly, and that functional can close a real gap."]}, "run_times": {"relaxation_and_ground_state": ["The learned potential PET-MAD, first guess at the structure, which DFT may not use (8 atoms): 12 s on 4 vCPUs (Intel Xeon).", "r²SCAN single point, 4 runs (8 atoms): from 13 s (60 k-points, spin-polarised) to 38 s (560 k-points) on 4 vCPUs (AMD EPYC), summing to 1.8 min.", "r²SCAN relaxation (8 atoms, 120 k-points, 5 steps): 28 s on 4 vCPUs (AMD EPYC).", "r²SCAN relaxation (8 atoms, 288 k-points, 3 steps): 14 s on 16 vCPUs (AMD EPYC).", "r²SCAN single point with band energies, 2 runs (8 atoms, 189 k-points): 16 s (bands at 180 k-points) and 26 s (bands at 764 k-points) on 16 vCPUs (AMD EPYC).", "r²SCAN single point with band energies, 3 runs (8 atoms, 189 k-points): from 24 s (bands at 31 k-points) to 35 s (bands at 78 k-points) on 4 vCPUs (AMD EPYC), summing to 83 s.", "r²SCAN single point with density of states (8 atoms, 120 k-points, 960-point k-mesh for the density of states): 45 s on 4 vCPUs (AMD EPYC).", "r²SCAN+SOC single point with density of states (8 atoms, 120 k-points, 960-point k-mesh for the density of states): 49 s on 16 vCPUs (AMD EPYC).", "r²SCAN+SOC single point with band energies (8 atoms, 120 k-points, bands at 13 k-points): 12 s on 16 vCPUs (AMD EPYC).", "Together these used 49 vCPU-minutes."]}}